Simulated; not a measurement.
{"formula": "Mg2CrF6", "space_group": "P4_2/mnm", "property": "infrared spectrum", "method": {"name": "r²SCAN+U (U = 1 eV on Cr), from the harmonic vibrations at Γ and the Born charges, with those charges from Berry phases, and with the electronic permittivity in HSE06", "program": "dft", "known_error": "In our tests of r²SCAN on 200 measured infrared and Raman lines of 41 crystals, half of the frequencies were within 1.6% and nine in ten within 7%, soft ones worst, but no intensity was compared with a measurement; none of those tests was on a magnet."}, "notes": ["In our tests HSE06's electronic permittivity was 5% below the measured one in MnO, and 7 to 25% below PBEsol+U's in four oxides.", "By symmetry, the optical modes are 4A1g + 2B1g + 4B2g + 6Eg, seen in Raman spectra alone; 4A2u + 8Eu, seen in infrared spectra alone; and A1u + 2A2g + 5B1u + B2u, seen in neither.", "Only a few kinds of bond are examined in naming a mode's motion, so it may also stretch others.", "The lines are at their harmonic, transverse frequencies, and a negative one is imaginary. Stability away from Γ wasn't calculated. Intensities are areas, averaged over directions and for a mole of the formula as it's written. A relative one has the largest as 100, and is null where symmetry forbids the line. Brackets give the direction of the field that is absorbed. Only the main shares of the kinetic energy are given.", "The remaining notes are on the crystal's structure and ground state.", "In our tests on five chlorides and bromides, the gap in r²SCAN with a U was up to 1.5 eV too narrow. We have tested no fluoride, whose gap may be several eV too narrow.", "r²SCAN+U can choose the wrong magnetic order, or give one to a crystal that really has none."], "caution": "Some of these results are doubtful; see the notes after them.", "values": {"infrared_active_lines": 12, "strongest_line_cm-1": null, "as_calculated_for_the_unstable_structure": {"strongest_line_cm-1": 474, "its_intensity_km_per_mol": 765, "total_intensity_km_per_mol": 2396, "highest_polar_longitudinal_frequency_cm-1": 609, "lines": [{"frequency_cm-1": -54, "symmetry": "Eg", "relative_intensity": null, "raman_active": true, "kinetic_energy": "F 87%"}, {"frequency_cm-1": 76, "symmetry": "B1g", "relative_intensity": null, "raman_active": true, "kinetic_energy": "F 100%"}, {"frequency_cm-1": 116, "symmetry": "Eu (⊥ c)", "relative_intensity": 0, "raman_active": false, "kinetic_energy": "Cr 64%, F 26%"}, {"frequency_cm-1": 129, "symmetry": "A1u", "relative_intensity": null, "raman_active": false, "kinetic_energy": "F 100%"}, {"frequency_cm-1": 166, "symmetry": "A2g", "relative_intensity": null, "raman_active": false, "kinetic_energy": "F 100%"}, {"frequency_cm-1": 176, "symmetry": "Eg", "relative_intensity": null, "raman_active": true, "kinetic_energy": "F 63%, Mg 37%"}, {"frequency_cm-1": 183, "symmetry": "B1u", "relative_intensity": null, "raman_active": false, "kinetic_energy": "Cr 61%, F 29%"}, {"frequency_cm-1": 194, "symmetry": "Eu (⊥ c)", "relative_intensity": 0, "raman_active": false, "kinetic_energy": "F 81%"}, {"frequency_cm-1": 205, "symmetry": "Eu (⊥ c)", "relative_intensity": 26, "raman_active": false, "kinetic_energy": "F 66%, Cr 33%"}, {"frequency_cm-1": 213, "symmetry": "Eg", "relative_intensity": null, "raman_active": true, "kinetic_energy": "F 82%, Mg 18%"}, {"frequency_cm-1": 219, "symmetry": "B1g", "relative_intensity": null, "raman_active": true, "kinetic_energy": "F 100%"}, {"frequency_cm-1": 242, "symmetry": "B1u", "relative_intensity": null, "raman_active": false, "kinetic_energy": "F 61%, Mg 35%"}, {"frequency_cm-1": 251, "symmetry": "B2g", "relative_intensity": null, "raman_active": true, "kinetic_energy": "F 61%, Mg 39%"}, {"frequency_cm-1": 255, "symmetry": "Eu (⊥ c)", "relative_intensity": 30, "raman_active": false, "kinetic_energy": "F 55%, Mg 36%"}, {"frequency_cm-1": 264, "symmetry": "B2u", "relative_intensity": null, "raman_active": false, "kinetic_energy": "F 100%"}, {"frequency_cm-1": 281, "symmetry": "A2g", "relative_intensity": null, "raman_active": false, "kinetic_energy": "F 100%"}, {"frequency_cm-1": 287, "symmetry": "Eg", "relative_intensity": null, "raman_active": true, "kinetic_energy": "F 96%", "motion": "stretches Mg–F"}, {"frequency_cm-1": 309, "symmetry": "A2u (∥ c)", "relative_intensity": 5, "raman_active": false, "kinetic_energy": "Cr 68%, F 18%"}, {"frequency_cm-1": 328, "symmetry": "Eu (⊥ c)", "relative_intensity": 4, "raman_active": false, "kinetic_energy": "F 84%", "motion": "stretches Cr–F"}, {"frequency_cm-1": 343, "symmetry": "A2u (∥ c)", "relative_intensity": 3, "raman_active": false, "kinetic_energy": "F 96%"}, {"frequency_cm-1": 344, "symmetry": "Eg", "relative_intensity": null, "raman_active": true, "kinetic_energy": "Mg 82%, F 18%", "motion": "stretches Mg–F"}, {"frequency_cm-1": 349, "symmetry": "A1g", "relative_intensity": null, "raman_active": true, "kinetic_energy": "F 64%, Mg 36%"}, {"frequency_cm-1": 371, "symmetry": "A2u (∥ c)", "relative_intensity": 98, "raman_active": false, "kinetic_energy": "Mg 57%, F 41%", "motion": "stretches Mg–F"}, {"frequency_cm-1": 377, "symmetry": "B1u", "relative_intensity": null, "raman_active": false, "kinetic_energy": "F 69%, Mg 29%", "motion": "stretches Mg–F and Cr–F"}, {"frequency_cm-1": 381, "symmetry": "Eu (⊥ c)", "relative_intensity": 2, "raman_active": false, "kinetic_energy": "Mg 75%, F 15%", "motion": "stretches Mg–F"}, {"frequency_cm-1": 398, "symmetry": "A1g", "relative_intensity": null, "raman_active": true, "kinetic_energy": "F 66%, Mg 34%", "motion": "stretches Mg–F and Cr–F"}, {"frequency_cm-1": 404, "symmetry": "B1u", "relative_intensity": null, "raman_active": false, "kinetic_energy": "F 89%", "motion": "stretches Mg–F"}, {"frequency_cm-1": 416, "symmetry": "Eu (⊥ c)", "relative_intensity": 42, "raman_active": false, "kinetic_energy": "F 66%, Cr 31%", "motion": "stretches Cr–F"}, {"frequency_cm-1": 420, "symmetry": "A1g", "relative_intensity": null, "raman_active": true, "kinetic_energy": "F 72%, Mg 28%", "motion": "stretches Mg–F"}, {"frequency_cm-1": 449, "symmetry": "B2g", "relative_intensity": null, "raman_active": true, "kinetic_energy": "F 98%", "motion": "stretches Cr–F"}, {"frequency_cm-1": 465, "symmetry": "Eg", "relative_intensity": null, "raman_active": true, "kinetic_energy": "F 54%, Mg 46%", "motion": "stretches Mg–F"}, {"frequency_cm-1": 474, "symmetry": "Eu (⊥ c)", "relative_intensity": 100, "raman_active": false, "kinetic_energy": "F 53%, Mg 47%", "motion": "stretches Mg–F"}, {"frequency_cm-1": 497, "symmetry": "A1g", "relative_intensity": null, "raman_active": true, "kinetic_energy": "F 98%", "motion": "stretches Cr–F and Mg–F"}, {"frequency_cm-1": 498, "symmetry": "A2u (∥ c)", "relative_intensity": 2, "raman_active": false, "kinetic_energy": "F 92%", "motion": "stretches Mg–F"}, {"frequency_cm-1": 500, "symmetry": "B1u", "relative_intensity": null, "raman_active": false, "kinetic_energy": "F 52%, Mg 25%, Cr 23%", "motion": "stretches Mg–F and Cr–F"}, {"frequency_cm-1": 513, "symmetry": "B2g", "relative_intensity": null, "raman_active": true, "kinetic_energy": "F 98%", "motion": "stretches Cr–F and Mg–F"}, {"frequency_cm-1": 553, "symmetry": "B2g", "relative_intensity": null, "raman_active": true, "kinetic_energy": "Mg 57%, F 43%", "motion": "stretches Mg–F"}]}}, "structure": {"cell": {"a": 4.634, "c": 9.571}, "sites": [["Mg", "4e", 0, 0, 0.332], ["Cr", "2a", 0, 0, 0], ["F", "4f", 0.3058, 0.3058, 0], ["F", "8j", 0.2976, 0.2976, 0.3229]], "relaxed_in": "r²SCAN+U (U = 1 eV on Cr)", "starting_structure": "a guess, made by putting other elements into a known structure and scaling its cell"}, "ground_state": {"method": "r²SCAN+U", "program": "dft", "energy_above_hull_meV_per_atom": 33, "magnetic_order": "ferromagnetic", "kind_of_order_is_decided_in_this_method": false}, "notes_on_the_results": {"notes": ["The second strongest line, at 371 cm⁻¹, is 98% as strong as the strongest, so a small error could make them change places. No line or strength counts as a value, since the structure is unstable.", "The Born charges, as means over directions and each element's atoms, are 2.07 for Mg, 2.18 for Cr and −1.05 for F. A line's dipole needn't follow from the mean Born charges, since their principal values run from −1.53 to −0.70 for F.", "An imaginary frequency means that in r²SCAN+U the crystal would distort along that vibration. Moving the atoms along the vibration at 54i cm⁻¹ would lower the space group to P2_1/c or C2/m, or further, depending on how its components are combined.", "The remaining notes are on the crystal's structure and ground state.", "The lowest calculated mixture of competing phases rests on the fitted energy of Cr, with which that metal's compounds are usually off by 0.1 eV for each of its atoms, and seldom by over 0.3. Alloys and other metal-rich compounds of Cr are left out in r²SCAN+U, and one of them might lower the mixture.", "The magnetic order is undecided, since the lowest states are too close to rank with confidence.", "The gap depends on the order: in r²SCAN+U and on the same k-points, another state, with opposed spins and no net moment, has a gap that is 0.13 eV wider."]}, "run_times": {"this_property": ["r²SCAN+U finite-difference Γ-point phonons with their ground state (18 atoms, 64 k-points, spin-polarised): 68 s on 16 vCPUs (AMD EPYC).", "r²SCAN+U single point with Berry-phase polarisation (18 atoms, 147 k-points, spin-polarised): 10 s on 4 vCPUs (AMD EPYC).", "r²SCAN+U single point with Berry-phase polarisation, 12 runs (18 atoms, 147 k-points, spin-polarised): 10 to 26 s each on 16 vCPUs (AMD EPYC), summing to 3.1 min.", "HSE06 single point (18 atoms, 32 k-points, spin-polarised): 64 s on 16 vCPUs (AMD EPYC).", "HSE06 DFPT permittivity and Born charges with their ground state (18 atoms, 32 k-points, spin-polarised): 2.3 min on 32 vCPUs (AMD EPYC).", "Together these used 2.7 vCPU-hours."]}}